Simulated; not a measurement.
{"formula": "Ag2CuAsO4", "space_group": "P1", "property": "Seebeck coefficient against doping and temperature", "of": {"carriers": "holes"}, "method": {"name": "Boltzmann equation at a constant relaxation time, on HSE06's bands with spin–orbit coupling, as our own script fitted them to its levels and r²SCAN's", "program": "The DFT code and BoltzTraP2 26.3.1", "known_error": "In our tests on 16 doped crystals with gaps under 1 eV in r²SCAN, it missed 66 measured coefficients by 20 μV/K in the median, and nine in ten by under 70."}, "notes": ["BoltzTraP2 interpolated the bands from 596 k-points that symmetry leaves distinct, and misses further points near the edges by about 1 meV.", "Each mass is that of one parabolic band with as many holes and the same conductivity or Seebeck coefficient. Those are of the holes alone, and count the undoped crystal's own among them.", "The values without an axis are for grains of all orientations side by side. In so low a symmetry the axes are the conductivity's principal ones, which are found anew at each doping and temperature.", "While one sign of carrier conducts, the coefficient depends on how the relaxation time changes with energy, and not on its length. The second set of values has scattering in proportion to the density of states, which in doped crystals missed measurements by more, nearly always falling short, and sometimes had the wrong sign.", "Doping only moves the Fermi level in the static crystal's bands, which is crude at 10²¹ per cm³. Phonon drag and polarons are left out, and whether the crystal can be so doped or so heated isn't calculated.", "The remaining notes are on the crystal's structure and ground state.", "r²SCAN binds monovalent Cu in oxides too weakly against divalent Cu and the metal, by about 0.1 eV for each Cu atom in our test against measurement. So it makes Cu₂O unstable against CuO and Cu, though the real one is stable.", "r²SCAN puts Cu's and Ag's filled d levels too high, so such a compound's gap is typically 0.8 to 1.5 eV too narrow, and can close."], "caution": "Some of these results are doubtful; see the notes after them.", "structure": {"cell": {"a": 4.998, "b": 5.058, "c": 5.294, "alpha": 63.7, "beta": 64.95, "gamma": 85.22}, "sites": [["Ag", "1a", 0, 0, 0], ["Ag", "1a", 0.1661, 0.7502, 0.5344], ["Cu", "1a", 0.3814, 0.6061, 0.9755], ["As", "1a", 0.7407, 0.3126, 0.4837], ["O", "1a", 0.0924, 0.2628, 0.2618], ["O", "1a", 0.5272, 0.9908, 0.6308], ["O", "1a", 0.6147, 0.5976, 0.2576], ["O", "1a", 0.753, 0.3794, 0.7667]], "relaxed_in": "r²SCAN", "starting_structure": "a calculated one from the Alexandria database"}, "values": {"net_doping_per_cm3": [1e+18, 1e+19, 1e+20, 1e+21], "seebeck_coefficient_microvolt_per_K": {"300 K": [677, 479, 285, 115], "600 K": [764, 566, 368, 178], "900 K": [201, 595, 408, 213]}, "seebeck_coefficient_with_scattering_by_density_of_states_microvolt_per_K": {"300 K": [605, 408, 220, 71], "600 K": [701, 508, 312, 131], "900 K": [-623, 392, 366, 180]}, "seebeck_coefficient_by_axis_microvolt_per_K": {"best conducting": {"300 K": [683, 485, 291, 121], "600 K": [769, 571, 373, 182], "900 K": [330, 601, 410, 213]}, "second": {"300 K": [667, 469, 275, 100], "600 K": [748, 550, 352, 162], "900 K": [28, 573, 394, 200]}, "third": {"300 K": [670, 472, 280, 117], "600 K": [770, 572, 376, 189], "900 K": [73, 606, 426, 233]}}, "conductivity_over_relaxation_time_1e18_per_ohm_m_s": {"300 K": [0.0087, 0.087, 0.86, 8.0], "600 K": [0.0074, 0.074, 0.74, 6.9], "900 K": [0.011, 0.063, 0.62, 5.8]}, "conductivity_over_relaxation_time_by_axis_1e18_per_ohm_m_s": {"best conducting": {"300 K": [0.016, 0.16, 1.5, 15], "600 K": [0.014, 0.14, 1.4, 13], "900 K": [0.018, 0.12, 1.2, 11]}, "second": {"300 K": [0.0072, 0.072, 0.71, 6.1], "600 K": [0.0055, 0.055, 0.54, 4.8], "900 K": [0.0096, 0.044, 0.43, 3.9]}, "third": {"300 K": [0.0033, 0.033, 0.32, 2.9], "600 K": [0.0028, 0.028, 0.28, 2.7], "900 K": [0.0052, 0.026, 0.25, 2.4]}}, "undoped_seebeck_coefficient_microvolt_per_K": {"600 K": -685, "900 K": -496}, "undoped_seebeck_coefficient_with_scattering_by_density_of_states_microvolt_per_K": {"600 K": -924, "900 K": -629}, "undoped_seebeck_coefficient_by_axis_microvolt_per_K": {"best conducting": {"600 K": -740, "900 K": -528}, "second": {"600 K": -539, "900 K": -404}, "third": {"600 K": -764, "900 K": -546}}, "undoped_conductivity_over_relaxation_time_1e18_per_ohm_m_s": {"600 K": 0.00028, "900 K": 0.016}, "undoped_conductivity_over_relaxation_time_by_axis_1e18_per_ohm_m_s": {"best conducting": {"600 K": 0.00045, "900 K": 0.026}, "second": {"600 K": 0.00025, "900 K": 0.014}, "third": {"600 K": 0.00015, "900 K": 0.0092}}, "undoped_carriers_of_each_sign_per_cm3": {"600 K": 5100000000000000.0, "900 K": 3e+17}, "fermi_level_below_the_valence_band_top_eV": {"300 K": [-0.13, -0.07, -0.01, 0.08], "600 K": [-0.33, -0.21, -0.09, 0.05], "900 K": [-0.55, -0.38, -0.2, 0.0]}, "conductivity_mass_in_electron_masses": {"300 K": [3.2, 3.2, 3.3, 3.5], "600 K": [3.8, 3.8, 3.8, 4.1], "900 K": [4.5, 4.5, 4.5, 4.8]}, "seebeck_mass_in_electron_masses": {"300 K": [4.1, 4.1, 4.2, 4.3], "600 K": [4.1, 4.1, 4.1, 4.0], "900 K": [3.7, 3.7, 3.7, 3.6]}, "highest_power_factor_over_relaxation_time_1e10_W_per_m_K2_s": {"300 K": 11, "600 K": 22, "900 K": 26}, "doping_at_that_power_factor_per_cm3": {"300 K": 7e+20, "600 K": 1e+21, "900 K": 1e+21}, "seebeck_coefficient_at_that_power_factor_microvolt_per_K": {"300 K": 142, "600 K": 178, "900 K": 213}, "gap_of_these_bands_eV": 1.07}, "ground_state": {"method": "r²SCAN", "program": "dft", "energy_above_hull_meV_per_atom": 71, "magnetic_order": "none"}, "notes_on_the_results": {"notes": ["The bands are r²SCAN's, corrected by a fit to HSE06's own levels at 77 k-points. Near the edges the fit misses a point that is left out of it by about 9 meV, on average.", "The bands have a gap of 1.07 eV, against a gap of 0.31 eV in r²SCAN with spin–orbit coupling.", "Within 0.3 eV of their top, the valence bands have maxima at a point near k = (0.54, −0.32, 0.15) (2 valleys, in one spin–orbit branch) and at the zone-boundary point k = (0.5, −0.5, 0) (one valley, in one spin–orbit branch, 0.03 eV lower). Here k is in the reciprocal axes of the conventional cell. Valleys with a barrier of under 15 meV between them count as one. Where the coupling parts the spins, a valley that is named for a point may lie beside it.", "The undoped crystal's own electrons and holes change the coefficient by 10 μV/K or more up to 10¹⁹ per cm³ at 900 K, and the second set's often at heavier doping and lower temperature too. Those values hang on the gap, and on giving electrons and holes the same relaxation time.", "The undoped values hang on the gap, and the coefficient above all on the assumption that electrons and holes have the same relaxation time. At 600 K they hold only for a perfect crystal, since a real one's defects can outnumber so few carriers. At 600 K the coefficient can be tens of μV/K off, since the sums count no state over 18 kT from the Fermi level. At 300 K the gap is too wide for the sums to give them.", "The highest power factor is sought among the dopings of 10¹⁷ to 10²¹ per cm³ that give the coefficient the carriers' own sign, and leave the Fermi level within 0.5 eV of the gap. At 600 and 900 K it is still rising at one of those limits."]}, "run_times": {"this_property": ["r²SCAN+SOC single point with band energies, 8 runs (8 atoms, 180 k-points): from 17 s (bands at 19 k-points) to 35 s (bands at 152 k-points) on 16 vCPUs (AMD EPYC), summing to 3.6 min.", "Gaussian-process model of a hybrid's correction to the bands, 4 runs: 3 to 7 s each on 4 vCPUs (AMD EPYC), summing to 18 s.", "HSE06+SOC single point with band energies, 3 runs (8 atoms, 36 k-points, light settings): from 64 s to 65 s (both of those: bands at 18 k-points) on 16 vCPUs (AMD EPYC), summing to 3.2 min.", "BoltzTraP2, band interpolation and Boltzmann transport (8 atoms, 8 bands, 596 irreducible k-points): 21 s on 4 vCPUs (AMD EPYC).", "BoltzTraP2, band interpolation and search for valleys (8 atoms, 8 bands, 596 irreducible k-points): 14 s on 4 vCPUs (AMD EPYC).", "Together these used 1.9 vCPU-hours."]}}